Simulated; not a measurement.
{"title": "Selective deposition: a molecule's loss from a full layer of iPrOH [isopropanol] on bare W(110), by H₂O [water]", "notation": "A star marks what is bound to the surface. Where an atom or a bond is called the face's, it may be the layer's.", "scope": "Only a few sorts of loss were searched, and “the by-product” is whatever leaves the layer. The co-reactant has to react within the layer. Any that splits elsewhere on the metal and diffuses in is left out. No other isomer of what leaves was searched.", "series": [{"series": "Selective deposition: a molecule's loss from a layer of iPrOH [isopropanol] on each surface, by H₂O [water]", "what_changes": "the surface"}, {"series": "Selective deposition: a molecule's loss from a layer of each inhibitor on bare W(110), by H₂O [water]", "what_changes": "the inhibitor"}, {"series": "Selective deposition: a molecule's loss from a layer of iPrOH [isopropanol] on bare W(110), by each co-reactant", "what_changes": "the co-reactant"}], "method": {"slab": "The slab was cut from the bulk crystal, with 4 atomic layers. The lowest 2 are held at the bulk's places. Its pattern was then repeated in a wider cell. It carries a layer of C₃H₇O from iPrOH, held by O–W bonds (iPrOH → C₃H₇O* + ½ H₂), with 6 in the cell, or 4.0 per nm². Learned potentials proposed that packing, and it's full by our own criterion. For each sort of loss up to three molecules were tried, from the half that the potential finds better held (or the nearest pairs, for a disulfide), and the easiest is given. A weaker one may go sooner, and the last ones later. For this record DFT relaxed all but the 42 held atoms of the slab's 150 (W₈₄C₁₈H₄₂O₆), in a periodic cell of 12.94 by 12.94 Å at 118° (1.48 nm²) that is 27.5 Å high.", "dft": "Plane-wave PAW DFT, with a cutoff of 540 eV (around which the plane waves fade out), a 2×2 mesh of k-points shifted from Γ by 0.5 and 0.5 of a step, Gaussian smearing of 0.2 eV and a dipole correction. Each gas is one molecule in a box, at the same cutoff. Structures were converged on r²SCAN+rVV10's own forces, to 0.03 eV/Å unless a doubt says otherwise, by our optimiser, in which a learned potential only chooses the next point. Each energy is then a single point with a search for lower electronic states, magnetic ones included. The values in optB88-vdW, rev-vdW-DF2 and RPBE are such single points on r²SCAN+rVV10's structures, and not those methods' own minima or saddles. RPBE has no dispersion term, so can put a state that dispersion binds, as it does a large adsorbed molecule, far too high.", "search_for_poses": "The bound state is the lowest unreacted one that the searches for reactions met, so only places near the reacting sites were tried.", "search_for_reactions": "The sorts of reaction were chosen by rule, from the molecule's groups and the face's sites. Each was searched with the potential PET-MAD (PET-MAD-S 1.6, learned from r²SCAN without spin), with D3(BJ) added, from many docked starts at a few sites of each kind, by climbing from half-made bonds and by driving them. DFT followed the likeliest paths of the likeliest sorts, going by their tops and by how firmly their products are held. A product is its own path's, and a lower one may lie at another site. A saddle has a negative curvature in DFT, and was followed down on both sides. No barrier was searched for between the gas, the bound state and a path's own start. A lower path, or another reaction altogether, may exist.", "warnings": "The optimiser's points go through the program's interface for dynamics, which can warn of a trajectory's energy whenever the search jumps to an unrelated structure. A real change of electronic state at a given structure shows against its single point, and is then listed as a doubt.", "states": "All of these are r²SCAN+rVV10's, unless a key names another method. An atom's number is its place in the cell, and a bonded neighbour is any atom within about 1.3 times the sum of the covalent radii, which at a saddle can be a mere contact. Energies count from the surface before the step, with any arriving gas far away. An imaginary wavenumber is from DFT's curvature along a direction that the optimiser's model gave, so its size is a lower limit. Where a molecule has no bound empty level, its LUMO is a state of its box. A d band's centre is taken from 10 eV below the Fermi level to 5 eV above. The dipole is the whole cell's, and is positive where its positive end is on top. Lists of vibrations hold the other atoms still, and so can give a smaller imaginary one. Positions are those of the molecule and the atoms that hold it, with the vacuum along +z."}, "known_errors": ["This method's transition states missed our check against measurements: r²SCAN+rVV10 put 18 of 19, mostly of small molecules on silicon and metals, lower against the gas than experiments do, and was off by 0.38 eV on average (76% of their mean size, or 3.7 decades in a rate at 250 °C), and rev-vdW-DF2 by 0.30 eV (59%). A second check judged r²SCAN+rVV10's mean errors by pass marks that we fixed beforehand. Its measurements are mostly of small molecules, and its desorptions mostly of weakly bound ones, near 200 K. The 55 free-energy barriers to desorption from metals were 22% off, mostly too high, which passes, but is no better than guessing one value for all (rev-vdW-DF2 was 30% off, mostly too low, and misses). Without Au and Ag r²SCAN+rVV10's error is 32%, which would miss. The 31 on bare oxides and graphite were 18% off, which passes (rev-vdW-DF2 was 29% off, and misses). The 20 prefactors of desorption were 1.5 decades off, mostly too high, which only just passes, but is no better than guessing one value for all. The 16 free-energy barriers to a first reaction on metals were 26% off, mostly too low, which misses (rev-vdW-DF2 was 26% off, mostly too low, and misses). The 14 free-energy barriers to a layer's decomposition on metals were 51% off, mostly too high, which misses, and is no better than guessing one value for all (rev-vdW-DF2 was 50% off, and misses). The worst was four times too high, in a perfect layer that left its fragments no free site, and 3 more layers gave no value. The 10 chances that a precursor reacts at a collision were 4.2 decades off, too high in 8, which misses, and is no better than guessing one value for all (rev-vdW-DF2 was 4.0 decades off, too high in 8, and misses). About half of those references are our estimates from the dose that saturates a face, whereas the calculation is for its best site. The 12 chances that H₂ or CH₄ reacts at a collision with a metal were 1.6 decades off, too high in 12, which passes (rev-vdW-DF2 was 1.0 decades off, too high in 10, and passes). The 43 full layers' densities were 27% off, which misses. On metals the outcome was right for 42 of 43 molecules that react on heating, and 18 of 27 that leave whole, which misses. Another 5 of its slowest cases hadn't ended. No rate was checked for a precursor of Mo, Ru or Hf, on a native oxide, or for any precursor on a layer.", "Outside the rates, energies are electronic ones, extrapolated to no smearing, with no zero-point, thermal or entropy terms and no spin–orbit coupling. They hold for this slab and coverage, and the slab's size wasn't varied for this case.", "The layer is one small, perfect patch, and its neighbours' rearranging adds noise to every energy. A molecule beside a gap, a step or an earlier loss may go much sooner. One that has made further bonds to the face or to its neighbours, which this layer leaves out, may go much later.", "These are calculated steps on ideal slabs, and no forecast of whether or where a film grows, even where the methods agree. A rule that we built on such steps called 22 of 50 published cases of selective deposition rightly (44%), where always saying “no selectivity” gets 25."], "doubts": ["Some of these results are doubtful; see the notes after them."], "binding": {"value": {"quantity": "adsorption energy, which is negative where it binds. With its sign turned it's the barrier to desorption, if none lies in the way of adsorption", "eV": {"r²SCAN+rVV10": -0.53, "optB88-vdW": -0.47, "rev-vdW-DF2": -0.43, "RPBE": 0.13}, "agreement": "The slab's 3 methods with dispersion agree on the sign, and span 0.10 eV, or 19% of r²SCAN+rVV10's value. RPBE, without dispersion, has the opposite sign to r²SCAN+rVV10."}, "held_by": "1 bond between its O and the face's W and 1 hydrogen bond between its H and the face's O", "shortest_distances_Å": {"its O to the face's W": 2.29, "its H to the face's O": 1.86}, "states": {"the surface alone": {"bonded_neighbours_Å": {"W76": "10 W at 2.64 to 3.15"}, "bader_charges_e": {"W76": -0.03}, "work_function_eV": 2.8, "d_band_centres_from_the_fermi_level_eV": {"W76": -0.27}, "dipole_e_Å": 1.85}, "the free molecule": {"bonded_neighbours_Å": {"O151": "H152 0.96, H153 0.96", "H153": "O151 0.96"}, "bader_charges_e": {"O151": -1.13, "H153": 0.57}, "homo_lumo_gap_eV": {"r²SCAN+rVV10": 7.22}}, "the bound molecule": {"bonded_neighbours_Å": {"W76": "O151 2.29, 10 W at 2.63 to 3.19", "O151": "H153 0.97, H152 0.98, W76 2.29", "H153": "O151 0.97"}, "bader_charges_e": {"W76": 0.2, "O151": -1.23, "H153": 0.59, "sum over the atoms from the gas": -0.02}, "work_function_eV": 2.79, "dipole_e_Å": 1.86}}, "vibrations": {"method": "r²SCAN+rVV10, harmonic, with imaginary wavenumbers written as negative", "moving_atoms": "H2O2", "zero_point_energy_less_the_reactants_eV": 0.09, "wavenumbers_per_cm": [3592, 3363, 1602, 810, 669, 574, 430, 402, 349, 294, 195, 152]}, "positions_Å": "W76 -2.73 1.58 12.71; O151 -2.61 2.03 14.95; H152 -2.05 2.84 14.92; H153 -3.52 2.38 15.03"}, "reactions": [{"sort": "the group's replacement by the co-reactant", "equation": "C₃H₇O* + H₂O → iPrOH + OH*", "reacting_bonds": {"where_the_path's_search_began": "at a W atom bonded to ten W, for the second molecule that was tried", "bonds_to_form": ["H152–O88"], "bonds_to_break": ["O151–H152"], "pairs_that_the_search_drew_together": ["O151–W76"], "bonds_free_to_break_or_stay": ["O88–W77", "O88–W81", "O88–W82"]}, "outcome": "Two saddles were found on the path. The product has a lower form, which a learned potential found and DFT relaxed, and the way to it wasn't calculated.", "values": [{"quantity": "barrier, from the bound molecule to the highest saddle", "eV": {"r²SCAN+rVV10": 0.25, "optB88-vdW": 0.2, "rev-vdW-DF2": 0.22, "RPBE": 0.12}, "agreement": "The slab's 3 methods with dispersion span 0.05 eV, or 20% of r²SCAN+rVV10's value."}, {"quantity": "energy of the highest saddle, from the reactants apart", "eV": {"r²SCAN+rVV10": -0.28, "optB88-vdW": -0.27, "rev-vdW-DF2": -0.22, "RPBE": 0.25}, "agreement": "The slab's 3 methods with dispersion agree on the sign, and span 0.06 eV, or 21% of r²SCAN+rVV10's value. RPBE, without dispersion, has the opposite sign to r²SCAN+rVV10."}, {"quantity": "reaction energy with all the products on the surface, from the reactants apart", "eV": {"r²SCAN+rVV10": -0.37, "optB88-vdW": -0.37, "rev-vdW-DF2": -0.31, "RPBE": 0.08}, "agreement": "The slab's 3 methods with dispersion agree on the sign, and span 0.06 eV, or 16% of r²SCAN+rVV10's value. RPBE, without dispersion, has the opposite sign to r²SCAN+rVV10."}, {"quantity": "reaction energy with the by-product in the gas, from the reactants apart", "eV": {"r²SCAN+rVV10": 0.71, "rev-vdW-DF2": 0.62, "RPBE": -0.34}}, {"quantity": "the same, with the product in its settled form", "eV": {"r²SCAN+rVV10": 0.38, "optB88-vdW": 0.47, "rev-vdW-DF2": 0.35, "RPBE": -0.48}, "agreement": "The slab's 3 methods with dispersion agree on the sign, and span 0.12 eV, or 32% of r²SCAN+rVV10's value. RPBE, without dispersion, has the opposite sign to r²SCAN+rVV10."}, {"quantity": "desorption energy of the by-product, which includes the surface's relaxation afterwards, with no barrier searched for", "eV": {"r²SCAN+rVV10": 1.08, "optB88-vdW": 1.07, "rev-vdW-DF2": 0.93, "RPBE": -0.42}, "agreement": "The slab's 3 methods with dispersion agree on the sign, and span 0.15 eV, or 14% of r²SCAN+rVV10's value. RPBE, without dispersion, has the opposite sign to r²SCAN+rVV10."}], "states": [{"state": "the path's start", "is": "a minimum", "energy_eV": -0.53, "lengths_Å": {"H152–O88": 1.86, "O151–H152": 0.98, "O151–W76": 2.29, "O88–W77": 2.24, "O88–W81": 2.81, "O88–W82": 2.21}, "bonded_neighbours_Å": {"W76": "O151 2.29, 10 W at 2.63 to 3.19", "W77": "O88 2.24, 10 W at 2.67 to 3.23", "W81": "10 W at 2.59 to 3.23", "W82": "O88 2.21, 10 W at 2.66 to 3.19", "O88": "C86 1.46, W82 2.21, W77 2.24", "O151": "H153 0.97, H152 0.98, W76 2.29", "H152": "O151 0.98"}, "bader_charges_e": {"W76": 0.2, "W77": 0.19, "W81": -0.01, "W82": 0.22, "O88": -1.2, "O151": -1.23, "H152": 0.62, "sum over the atoms from the gas": -0.02}, "work_function_eV": 2.79, "dipole_e_Å": 1.86}, {"state": "saddle 1", "is": "a saddle", "energy_eV": -0.28, "lengths_Å": {"H152–O88": 1.54, "O151–H152": 1.02, "O151–W76": 2.26, "O88–W77": 2.04, "O88–W81": 3.32, "O88–W82": 2.92}, "angles_deg": {"O151–H152–O88": 164, "W77–O88–H152": 99, "W81–O88–H152": 75, "W82–O88–H152": 128}, "imaginary_wavenumber_per_cm": 87, "bonded_neighbours_Å": {"W76": "O151 2.26, 10 W at 2.64 to 3.20", "W77": "O88 2.04, 10 W at 2.67 to 3.24", "W81": "10 W at 2.59 to 3.24", "W82": "10 W at 2.65 to 3.19", "O88": "C86 1.43, W77 2.04", "O151": "H153 0.97, H152 1.02, W76 2.26", "H152": "O151 1.02"}, "bader_charges_e": {"W76": 0.23, "W77": 0.37, "W81": -0.05, "W82": 0.0, "O88": -1.21, "O151": -1.24, "H152": 0.64}, "work_function_eV": 2.83, "dipole_e_Å": 1.83}, {"state": "intermediate 1", "is": "a minimum", "energy_eV": -0.41, "lengths_Å": {"H152–O88": 1.47, "O151–H152": 1.03, "O151–W76": 2.25, "O88–W77": 2.01, "O88–W81": 3.78, "O88–W82": 3.51}}, {"state": "saddle 2", "is": "a saddle", "energy_eV": -0.36, "lengths_Å": {"H152–O88": 1.15, "O151–H152": 1.25, "O151–W76": 2.14, "O88–W77": 2.12, "O88–W81": 3.81, "O88–W82": 3.6}, "angles_deg": {"O151–H152–O88": 166, "W77–O88–H152": 102, "W81–O88–H152": 67, "W82–O88–H152": 110}, "imaginary_wavenumber_per_cm": 316, "bonded_neighbours_Å": {"W76": "O151 2.14, 10 W at 2.65 to 3.22", "W77": "O88 2.12, 10 W at 2.64 to 3.22", "W81": "10 W at 2.59 to 3.21", "W82": "10 W at 2.64 to 3.17", "O88": "H152 1.15, C86 1.43, W77 2.12", "O151": "H153 0.97, H152 1.25, W76 2.14", "H152": "O88 1.15, O151 1.25"}, "bader_charges_e": {"W76": 0.34, "W77": 0.36, "W81": -0.06, "W82": -0.04, "O88": -1.22, "O151": -1.22, "H152": 0.64}, "work_function_eV": 2.84, "dipole_e_Å": 1.81}, {"state": "the path's end", "is": "a minimum", "energy_eV": -0.37, "lengths_Å": {"H152–O88": 1.04, "O151–H152": 1.44, "O151–W76": 2.08, "O88–W77": 2.19, "O88–W81": 3.85, "O88–W82": 3.63}, "bonded_neighbours_Å": {"W76": "O151 2.08, 10 W at 2.66 to 3.22", "W77": "O88 2.19, 10 W at 2.64 to 3.20", "W81": "10 W at 2.59 to 3.20", "W82": "10 W at 2.64 to 3.17", "O88": "H152 1.04, C86 1.44, W77 2.19", "O151": "H153 0.97, W76 2.08", "H152": "O88 1.04"}, "bader_charges_e": {"W76": 0.39, "W77": 0.31, "W81": -0.06, "W82": -0.04, "O88": -1.22, "O151": -1.21, "H152": 0.64}, "work_function_eV": 2.82, "dipole_e_Å": 1.83}, {"state": "the surface after the step", "is": "a minimum", "lengths_Å": {"O151–W76": 1.95}, "bonded_neighbours_Å": {"W76": "O151 1.95, 10 W at 2.67 to 3.25", "W77": "10 W at 2.61 to 3.18", "W81": "10 W at 2.59 to 3.20", "W82": "10 W at 2.65 to 3.18", "O151": "H153 0.96, W76 1.95"}, "bader_charges_e": {"W76": 0.49, "W77": -0.04, "W81": -0.05, "W82": -0.06, "O151": -1.17}, "work_function_eV": 3.06, "dipole_e_Å": 1.63}, {"state": "the leaving gas", "is": "a molecule of C₃H₈O", "lengths_Å": {"H152–O88": 0.96}, "bonded_neighbours_Å": {"O88": "H152 0.96, C86 1.43", "H152": "O88 0.96"}, "bader_charges_e": {"O88": -1.11, "H152": 0.55}, "homo_lumo_gap_eV": {"r²SCAN+rVV10": 6.31}}, {"state": "the settled product", "bonded_neighbours_Å": {"W76": "O151 2.12, 10 W at 2.61 to 3.19", "W77": "O151 2.25, 10 W at 2.62 to 3.16", "W81": "O151 2.25, 10 W at 2.62 to 3.22", "W82": "10 W at 2.65 to 3.15", "O151": "H153 0.96, W76 2.12, W77 2.25, W81 2.25"}, "bader_charges_e": {"W76": 0.19, "W77": 0.15, "W81": 0.13, "W82": -0.05, "O151": -1.29}, "work_function_eV": 2.87, "dipole_e_Å": 1.79}], "vibrations_at_its_top": {"method": "r²SCAN+rVV10, harmonic, with imaginary wavenumbers written as negative", "moving_atoms": "C3H9O2", "zero_point_energy_less_the_reactants_eV": 0.09, "wavenumbers_per_cm": [3692, 3110, 3091, 3078, 3065, 3007, 2988, 2925, 2699, 1619, 1499, 1478, 1467, 1463, 1392, 1371, 1344, 1333, 1182, 1136, 1119, 1092, 952, 930, 918, 842, 613, 546, 484, 424, 397, 366, 336, 291, 280, 215, 184, 160, 138, 109, 73, -91]}, "positions_Å": {"saddle 1": "W76 10.21 1.60 12.71; W77 9.99 4.43 12.78; W81 12.74 2.76 12.54; W82 12.56 5.51 12.64; C85 12.33 4.97 16.38; C86 10.93 5.19 15.83; C87 9.87 4.82 16.85; O88 10.78 4.39 14.66; H89 13.09 5.21 15.63; H90 12.51 5.59 17.26; H91 12.45 3.92 16.66; H92 10.82 6.25 15.52; H93 9.94 5.47 17.73; H94 8.88 4.93 16.42; H95 10.01 3.79 17.17; O151 10.27 1.92 14.95; H152 10.55 2.90 14.98; H153 9.31 1.95 15.12", "the surface after the step": "W76 10.20 1.63 12.84; W77 9.97 4.42 12.61; W81 12.71 2.79 12.58; W82 12.52 5.50 12.63; O151 10.29 1.83 14.79; H153 9.66 2.47 15.13"}}], "notes_on_the_results": {"doubts": ["The layer is crowded, in that its weakest molecule gains 0.8 eV less than a lone one in r²SCAN+rVV10. Any one molecule's loss can relieve that, so a fast loss may only thin the layer.", "The face has rearranged under the bound molecule, in that 1 of its W–O bonds parted. The binding includes that, and no barrier to it was searched for."]}, "run_times": ["r²SCAN+rVV10 relaxation, with the learned potential PET-MAD choosing the steps, 6 runs (141 to 153 atoms): 344 to 1,674 s each on 16 vCPUs (AMD EPYC, Intel Xeon).", "r²SCAN+rVV10 single point, with a search for lower electronic states, 11 runs (141 to 153 atoms): 895 to 4,860 s each on 16 vCPUs (AMD EPYC, Intel Xeon).", "r²SCAN+rVV10 relaxation of a molecule in the DFT code, with the learned potential PET-MAD choosing the steps, 2 runs (3 to 12 atoms): 14 to 46 s each on 8 vCPUs (AMD EPYC).", "r²SCAN+rVV10 single point of a molecule in the DFT code, with a search for lower electronic states, 2 runs (3 to 12 atoms): 15 to 44 s each on 8 vCPUs (AMD EPYC).", "search for the step's paths with the learned potential PET-MAD and D3(BJ) (153 atoms): 4,340 s on 32 vCPUs (Intel Xeon).", "r²SCAN+rVV10 search for saddles and their ends in the DFT code, with the learned potential PET-MAD choosing the steps (153 atoms): 21,203 s on 16 vCPUs (Intel Xeon).", "anneals by molecular dynamics, and relaxations with a learned potential, and not DFT (141 atoms): 16 s on one shared H100.", "rev-vdW-DF2 single point, with a search for lower electronic states, 2 runs (141 to 150 atoms): 886 to 956 s each on 16 vCPUs (Intel Xeon).", "optB88-vdW single point, with a search for lower electronic states, 2 runs (141 to 150 atoms): 476 to 523 s each on 16 vCPUs (AMD EPYC).", "RPBE single point, with a search for lower electronic states, 2 runs (141 to 150 atoms): 681 to 1,306 s each on 16 vCPUs (Intel Xeon).", "rev-vdW-DF2 single point of a molecule in the DFT code, with a search for lower electronic states, 2 runs (3 to 12 atoms): 9 to 48 s each on 8 vCPUs (AMD EPYC, Intel Xeon).", "optB88-vdW single point of a molecule in the DFT code, with a search for lower electronic states, 2 runs (3 to 12 atoms): 16 to 48 s each on 8 vCPUs (AMD EPYC, Intel Xeon).", "RPBE single point of a molecule in the DFT code, with a search for lower electronic states, 2 runs (3 to 12 atoms): 6 to 30 s each on 8 vCPUs (AMD EPYC, Intel Xeon).", "rev-vdW-DF2 single points on 5 structures in the DFT code, with a search for lower electronic states (153 atoms): 4,136 s on 16 vCPUs (Intel Xeon).", "optB88-vdW single points on 5 structures in the DFT code, with a search for lower electronic states (153 atoms): 4,119 s on 16 vCPUs (Intel Xeon).", "RPBE single points on 5 structures in the DFT code, with a search for lower electronic states (153 atoms): 2,098 s on 16 vCPUs (AMD EPYC).", "r²SCAN+rVV10 force constants by finite differences in the DFT code, 6 runs (141 to 153 atoms): 483 to 11,642 s each on 16 vCPUs (AMD EPYC, Intel Xeon).", "r²SCAN+rVV10 force constants by finite differences in the DFT code, 2 runs (3 to 12 atoms): 57 to 936 s each on 8 vCPUs (AMD EPYC, Intel Xeon)."]}